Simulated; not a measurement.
{"title": "The residual resistivity of OsAl (CsCl type) with vacancies on sites of Al, 6.1 for each 100 of all its sites, which is 12% of its Al sites", "composition, at.%": {"Al": 46.7, "Os": 53.3}, "the perfect crystal": "OsAl (CsCl type), Pm-3m (221)", "series": ["The residual resistivity of OsAl (CsCl type) with vacancies on sites of Al", "The residual resistivity of OsAl (CsCl type) with defects, about 6 for each 100 of all the crystal's sites", "The residual resistivity of aluminides with vacancies on sites of Al, about 6 for each 100 of all the crystal's sites"], "method": "The Kubo–Greenwood formula, summed by our own script on the levels and velocities of plane-wave PAW DFT in VASP 6.6.1, in r²SCAN, PBEsol and LDA, all on structures that PBEsol relaxed at 400 eV on 2×2×2 k-points. Each method has one self-consistent run on each cell, on 8 other inequivalent k-points, at 400 eV, with a Gaussian smearing of 0.1 eV and the PBE PAW datasets Al and Os. The runs have no spin, and no moments were tried. A periodic cell conducts perfectly by itself, so each one's conductivity, as a mean over directions, was summed with an added scattering rate η of 0.1 to 0.5 eV (a Lorentzian's half width), and fitted to 1/(ρ + aη) + cη. The result is the cells' mean ρ, and the extrapolation is our own. The atoms are at rest, so it leaves out phonons, as well as grain boundaries, surfaces, spin–orbit coupling and localisation beyond the cell.", "structures found by": "Three supercells of different shapes each had 106 Al and 106 Os sites. In each, 13 random Al atoms were taken out. Each cell was shaken and relaxed on the learned potential PET-MAD, and PBEsol then relaxed its atoms and its cell. The disorder is frozen in, and wasn't annealed. We didn't calculate whether the crystal would hold so much, or would hold it in this form, so a real film may instead have other defects, clusters or a second phase.", "our tests": "We compared about 680 of our results with about 3 defects for each 100 sites, in PBEsol, with the dilute limit by another method and program, which they needn't match exactly. In hosts with ample carriers, about 530 defects with no spin gave a median of 0.99 times that limit, with four fifths between 0.78 and 1.22 times, and all between 0.3 and 2.5. Another 70 weak scatterers, whose limit is under 5 µΩ·cm, gave 0.8 to 2.3 times, and 34 that were run with spin 0.2 to 1.9. In semimetals and other hosts with few carriers, 46 gave 0.1 to 3.3 times. That leaves out the cases that we call unresolved and ten whose guests lay in another place, and no larger amount was compared. The functionals share these errors, so their spread is no bound on them.", "lab check": "This method narrowly passed its lab check on crystals. r²SCAN (or PBEsol, for three with moments) was off by a factor of 1.32 on average, where our limit for passing is 1.35, against the measured residual resistivities of 21 crystals with 2 to 26% of vacancies or solutes. It gave 0.6 to 1.3 times the measured value, but 3.5 times for one nitride whose perfect crystal is unstable. It put in the right order all ten pairs that differ only in amount, and whose measured values differ by over 20%. None had interstitials or exchanged atoms, and none was of NiAl, TiN, Ru, Mo, Rh or Ir.", "doubts": ["Spin–orbit coupling, which these values lack, raised the resistivity of a lone defect of their sort by 24% in our other runs.", "Some of these results are doubtful; see the notes after them."], "results": {"r²SCAN": {"the residual resistivity, in µΩ·cm": 45.5, "the same from each cell alone, µΩ·cm": [42.5, 43.0, 51.0], "the same from η of 0.2 to 0.6 eV, µΩ·cm": 46.6, "the same for the perfect crystal, which should give zero, µΩ·cm": 0.2, "states at the Fermi level, per eV and atom": 0.66, "the perfect crystal's states there": 0.61}, "PBEsol": {"the residual resistivity, in µΩ·cm": 42.4, "the same from each cell alone, µΩ·cm": [39.4, 39.8, 47.9], "the same from η of 0.2 to 0.6 eV, µΩ·cm": 43.4, "the same for the perfect crystal, which should give zero, µΩ·cm": 0.2, "states at the Fermi level, per eV and atom": 0.7, "the perfect crystal's states there": 0.64}, "LDA": {"the residual resistivity, in µΩ·cm": 41.8, "the same from each cell alone, µΩ·cm": [38.8, 39.4, 47.4], "the same from η of 0.2 to 0.6 eV, µΩ·cm": 42.9, "the same for the perfect crystal, which should give zero, µΩ·cm": 0.2, "states at the Fermi level, per eV and atom": 0.69, "the perfect crystal's states there": 0.63}}, "the methods' range, as % of their mean": 9, "the resistivity over the number of defects for each 100 of all the sites, µΩ·cm": {"r²SCAN": 7.4, "PBEsol": 6.9, "LDA": 6.8}, "the relaxed cells, in PBEsol": {"density, g/cm³": 13.6, "the perfect crystal's density, g/cm³": 13.4, "swelling over the perfect crystal with as many sites, % by volume (unsure by 0.5 points or more)": -2.8, "the largest principal strain of any cell against the perfect crystal, at equal volumes, % (unsure by up to 2 points)": 0.6, "rms move of the atoms from their sites, Å": 0.16, "shortest and typical distance from an atom of the first element to the nearest of the second, Å": {"Al–Al": [2.66, 2.86], "Al–Os": [2.45, 2.54], "Os–Os": [2.33, 2.82]}}, "the first cell": {"vectors, Å": [[-0.029, -11.807, 5.98], [2.946, -5.871, -11.908], [14.854, 2.986, 2.983]], "atoms, Å": [["Al", 0.12, -5.93, 2.87], ["Al", 3.02, -17.57, -5.91], ["Al", 2.8, -14.83, -5.87], ["Al", 2.93, -14.73, -2.89], ["Al", 2.93, -11.77, -5.92], ["Al", 3.07, -11.86, -3.01], ["Al", 3.07, -11.77, 0.22], ["Al", 2.92, -11.75, 2.95], ["Al", 2.99, -8.84, -8.95], ["Al", 2.96, -8.85, -5.93], ["Al", 2.97, -8.87, -2.97], ["Al", 2.85, -8.87, 2.9], ["Al", 2.99, -5.85, -8.93], ["Al", 2.88, -5.91, -5.94], ["Al", 3.03, -5.78, -3.1], ["Al", 2.92, -5.99, 3.0], ["Al", 2.89, -2.88, -5.95], ["Al", 2.95, -2.96, -2.99], ["Al", 3.04, -2.86, 0.02], ["Al", 2.89, -0.02, -0.01], ["Al", 5.93, -14.68, -2.96], ["Al", 5.92, -11.85, -6.04], ["Al", 5.81, -11.85, -2.94], ["Al", 5.98, -11.8, 0.15], ["Al", 5.74, -11.71, 3.04], ["Al", 5.91, -8.82, -8.94], ["Al", 5.96, -8.91, -5.94], ["Al", 5.86, -8.8, -2.92], ["Al", 6.07, -8.93, -0.09], ["Al", 6.03, -8.83, 5.98], ["Al", 5.89, -5.92, -9.0], ["Al", 5.91, -5.88, -2.91], ["Al", 6.02, -5.87, 0.02], ["Al", 5.81, -6.02, 2.92], ["Al", 5.81, -3.0, -2.84], ["Al", 5.96, -2.9, -0.01], ["Al", 5.86, -2.93, 3.0], ["Al", 6.01, 0.0, -0.08], ["Al", 8.68, -14.84, -2.91], ["Al", 8.87, -11.79, -6.02], ["Al", 8.76, -11.73, 0.14], ["Al", 8.86, -8.85, -5.94], ["Al", 8.87, -8.79, -3.01], ["Al", 8.9, -8.88, 0.0], ["Al", 9.01, -8.79, 3.01], ["Al", 8.84, -8.8, 6.02], ["Al", 8.77, -5.78, -8.88], ["Al", 8.92, -5.84, -5.89], ["Al", 8.79, -5.82, -3.07], ["Al", 8.86, -5.9, 0.07], ["Al", 8.92, -5.9, 2.97], ["Al", 8.97, -2.84, -5.98], ["Al", 8.87, -2.92, 0.08], ["Al", 8.91, -2.93, 2.99], ["Al", 8.87, 0.1, 0.08], ["Al", 11.81, -14.7, -2.94], ["Al", 11.81, -11.82, -5.9], ["Al", 11.97, -11.75, -2.98], ["Al", 11.86, -11.82, 0.01], ["Al", 11.96, -11.7, 3.03], ["Al", 11.78, -8.84, -5.93], ["Al", 11.84, -8.83, -2.94], ["Al", 11.77, -8.88, -0.05], ["Al", 11.86, -8.81, 3.07], ["Al", 11.9, -8.9, 5.92], ["Al", 11.86, -5.82, -8.91], ["Al", 11.81, -5.79, -5.92], ["Al", 11.86, -5.84, -2.96], ["Al", 11.81, -5.87, -0.05], ["Al", 11.88, -5.9, 3.02], ["Al", 11.89, -5.92, 5.97], ["Al", 11.76, -2.78, -5.96], ["Al", 11.93, -2.9, -2.92], ["Al", 11.8, -2.83, -0.09], ["Al", 11.86, -2.93, 3.06], ["Al", 11.93, 0.08, 0.0], ["Al", 11.77, -0.02, 3.02], ["Al", 14.87, -11.67, -3.03], ["Al", 14.84, -11.7, 0.1], ["Al", 14.83, -11.75, 2.92], ["Al", 14.86, -8.77, -5.97], ["Al", 14.88, -8.83, -3.0], ["Al", 14.84, -8.77, 0.0], ["Al", 14.93, -8.77, 6.1], ["Al", 14.82, -5.83, -5.96], ["Al", 14.84, -5.86, -2.97], ["Al", 14.92, -5.88, 0.12], ["Al", 14.73, -5.79, 2.83], ["Al", 14.89, -3.0, -5.9], ["Al", 14.85, -2.93, -2.96], ["Al", 14.87, -2.87, 0.06], ["Al", 14.69, -2.95, 3.0], ["Al", 14.83, 0.03, 0.15], ["Os", 4.44, -10.33, -7.46], ["Os", 4.45, -16.14, -4.41], ["Os", 4.49, -13.39, -4.59], ["Os", 4.49, -13.3, -1.35], ["Os", 4.47, -10.32, -4.46], ["Os", 4.39, -10.31, -1.4], ["Os", 4.53, -10.1, 1.5], ["Os", 4.31, -10.16, 4.62], ["Os", 4.48, -7.31, -7.38], ["Os", 4.51, -7.31, -4.53], ["Os", 4.23, -7.33, -1.25], ["Os", 4.2, -7.48, 1.16], ["Os", 4.46, -7.6, 4.45], ["Os", 4.63, -4.43, -7.23], ["Os", 4.68, -4.4, -4.76], ["Os", 4.39, -4.49, -1.39], ["Os", 4.38, -4.49, 1.45], ["Os", 7.38, -10.34, -7.48], ["Os", 4.49, -13.35, 1.52], ["Os", 4.42, -1.43, -1.5], ["Os", 4.48, -1.42, 1.48], ["Os", 7.28, -16.13, -4.63], ["Os", 7.41, -13.2, -4.47], ["Os", 7.36, -13.24, -1.42], ["Os", 7.43, -10.45, -4.36], ["Os", 7.45, -10.42, -1.63], ["Os", 7.39, -10.25, 1.77], ["Os", 7.45, -10.3, 4.33], ["Os", 7.33, -7.27, -7.36], ["Os", 7.31, -7.31, -4.53], ["Os", 7.42, -7.35, -1.49], ["Os", 7.37, -7.48, 1.55], ["Os", 7.37, -7.41, 4.41], ["Os", 10.22, -13.17, -4.27], ["Os", 7.12, -4.38, -7.13], ["Os", 7.19, -4.19, -4.66], ["Os", 7.46, -4.35, -1.5], ["Os", 7.37, -4.42, 1.55], ["Os", 7.4, -4.45, 4.44], ["Os", 7.58, -1.61, -4.17], ["Os", 7.64, -1.45, -1.74], ["Os", 7.39, -1.43, 1.54], ["Os", 10.33, -7.31, -7.43], ["Os", 10.29, -16.17, -4.41], ["Os", 10.14, -13.07, -1.69], ["Os", 10.32, -10.36, -4.41], ["Os", 10.3, -10.43, -1.52], ["Os", 10.36, -10.38, 1.55], ["Os", 10.33, -10.37, 4.49], ["Os", 10.36, -7.33, -4.45], ["Os", 10.33, -7.32, -1.51], ["Os", 10.41, -7.37, 1.48], ["Os", 10.38, -7.36, 4.54], ["Os", 13.42, -13.32, -4.39], ["Os", 10.34, -4.34, -7.43], ["Os", 10.34, -4.27, -4.38], ["Os", 10.26, -4.34, -1.56], ["Os", 10.41, -4.39, 1.49], ["Os", 10.37, -4.42, 4.51], ["Os", 10.15, -1.37, -4.13], ["Os", 10.15, -1.35, -1.68], ["Os", 10.38, -1.43, 1.47], ["Os", 13.29, -7.32, -7.38], ["Os", 10.44, 1.57, 1.52], ["Os", 13.51, -13.31, -1.52], ["Os", 13.34, -10.27, -4.49], ["Os", 13.36, -10.29, -1.46], ["Os", 13.33, -10.2, 1.51], ["Os", 13.5, -10.21, 4.45], ["Os", 13.33, -7.34, -4.46], ["Os", 13.35, -7.33, -1.47], ["Os", 13.31, -7.42, 1.5], ["Os", 13.56, -7.35, 4.52], ["Os", 13.31, -7.42, 7.46], ["Os", 13.33, -4.28, -7.43], ["Os", 13.33, -4.36, -4.47], ["Os", 13.38, -4.39, -1.42], ["Os", 13.26, -4.35, 1.43], ["Os", 13.4, -4.46, 4.55], ["Os", 16.47, -10.32, -4.58], ["Os", 13.34, -1.44, -4.48], ["Os", 13.41, -1.39, -1.47], ["Os", 13.33, -1.41, 1.54], ["Os", 13.4, -1.38, 4.45], ["Os", 13.34, 1.58, 1.77], ["Os", 16.36, -4.39, -7.67], ["Os", 16.15, -13.3, -1.47], ["Os", 16.32, -10.28, -1.44], ["Os", 16.32, -10.08, 1.57], ["Os", 1.35, -13.24, 1.52], ["Os", 16.35, -7.33, -4.49], ["Os", 16.33, -7.33, -1.44], ["Os", 1.54, -10.46, -1.25], ["Os", 1.26, -10.2, 1.33], ["Os", 1.49, -10.16, 4.52], ["Os", 16.35, -4.41, -4.46], ["Os", 16.33, -4.38, -1.41], ["Os", 1.73, -7.21, -1.32], ["Os", 1.68, -7.42, 1.14], ["Os", 4.32, -13.44, -7.36], ["Os", 16.34, -1.43, -4.47], ["Os", 1.45, -4.37, -4.46], ["Os", 1.52, -4.48, -1.26], ["Os", 1.53, -4.46, 1.25], ["Os", 1.46, -1.51, -1.45], ["Os", 4.36, -7.4, -10.45]]}, "notes_on_the_results": {"doubts": ["These vacancies began as plain ones. In our other runs a lone one on some or all of those sites is only metastable, as it's lower once an atom of the other element has moved into it. We didn't calculate that form's resistivity."]}, "run_times": ["relaxations with the learned potential PET-MAD, and not DFT, 4 runs (199 to 212 atoms): 28 to 82 s each on 4 vCPUs (AMD EPYC).", "PBEsol relaxation, in VASP, 6 runs (199 to 212 atoms): 527 to 4,296 s each on 32 vCPUs (AMD EPYC, Intel Xeon).", "r²SCAN single point with optical matrix elements, in VASP, 6 runs (199 to 212 atoms): 2,227 to 3,657 s each on 32 vCPUs (AMD EPYC, Intel Xeon).", "PBEsol single point with optical matrix elements, in VASP, 6 runs (199 to 212 atoms): 1,222 to 3,510 s each on 32 vCPUs (AMD EPYC, Intel Xeon).", "LDA single point with optical matrix elements, in VASP, 6 runs (199 to 212 atoms): 1,393 to 3,636 s each on 32 vCPUs (AMD EPYC, Intel Xeon)."]}